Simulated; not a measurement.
{"formula": "SnP2S6", "space_group": "R3", "property": "relaxed structure and ground state", "method": {"name": "r²SCANh", "program": "dft", "in_general": "The crystal is relaxed with density functional theory in a plane-wave PAW code, using r²SCANh, a hybrid of r²SCAN with a tenth of exact exchange, with spin. DFT starts from a learned potential's guess (PET-MAD or PET-OMat) where that lies near the starting structure, and from the starting structure too where the guess goes far. A few collinear magnetic orders are tried wherever a moment survives, and the relaxation keeps the starting symmetry unless such an order lowers it. All this is at 0 K, for perfectly ordered crystals, without zero-point energy, spin–orbit coupling, a Hubbard U or long-range dispersion forces. Here r²SCAN relaxes each crystal first and searches its magnetic orders. r²SCANh then relaxes it again on a coarser k-mesh, and its energy is corrected to the usual mesh by the change that r²SCAN shows between the two. That leaves an error of about 2 meV per atom in an insulator, and up to 20 in a metal. Where both functionals give a crystal no moments and a gap of over 0.15 eV, and r²SCAN shows that the coarser mesh displaces its structure, that is corrected in the same way."}, "values": {"volume_Å3_per_atom": 23.86, "density_g_per_cm3": 2.88, "formation_energy_eV_per_atom": -0.368, "band_gap_eV": 2.2, "least_direct_gap_eV": 2.42, "magnetic_order": "none"}, "structure": {"cell": {"a": 6.052, "c": 20.311}, "sites": [["Sn", "3a", 0, 0, 0], ["P", "3a", 0, 0, 0.2786], ["P", "3a", 0, 0, 0.3875], ["S", "9b", 0.0187, 0.3384, 0.0813], ["S", "9b", 0.0193, 0.6819, 0.9183]], "relaxed_in": "r²SCANh", "starting_structure": "a calculated one from the Materials Project", "before_relaxation": {"space_group": "R3", "cell": {"a": 6.059, "c": 20.255}, "sites": [["Sn", "3a", 0, 0, 0], ["P", "3a", 0, 0, 0.2782], ["P", "3a", 0, 0, 0.3877], ["S", "9b", 0.0183, 0.3397, 0.0816], ["S", "9b", 0.0191, 0.6808, 0.9179]]}}, "notes_on_the_results": {"notes": ["Relaxed SnP₂S₆: space group R3, 9 atoms in the primitive cell, 23.86 Å³ per atom, 2.88 g/cm³", "Neighbours: Sn has 6 S at 2.59 Å [SnS₆ octahedron, angles 83 to 100°]. P1 has 3 S at 2.02 Å and 1 P at 2.21 Å. P2 has 3 S at 2.02 Å and 1 P at 2.21 Å. S1 has 1 P at 2.02 Å and 1 Sn at 2.59 Å (P–S–Sn 104°). S2 has 1 P at 2.02 Å and 1 Sn at 2.59 Å (P–S–Sn 105°).", "The strongest bonds, judged by their lengths, form layers, and the shortest contact between those is S–S at 3.98 Å.", "Formation energy: −0.368 eV per atom, from grey Sn (space group Fd-3m), black P (space group Cmce; measured enthalpies usually start from red P or else from white P, which lies higher) and orthorhombic S₈ (space group Fddd).", "Magnetism: no moments.", "r²SCAN had relaxed the crystal to 23.98 Å³ per atom.", "Band gap (r²SCANh): 2.20 eV, indirect, from a point near k = (0.32, 0.34, 0.59) to Γ. The least direct gap is 2.42 eV, at a point near k = (0.66, −0.34, 0.09). On this structure r²SCAN's gap is 1.62 eV, and its least direct gap is 1.82 eV. Here k is in the reciprocal axes of the conventional cell."]}, "run_times": {"this_calculation": ["r²SCAN single point, 3 runs (9 atoms): from 3 s (25 k-points) to 8 s (50 k-points, spin-polarised) on 4 vCPUs, summing to 17 s.", "r²SCAN relaxation (9 atoms, 50 k-points, 8 steps): 22 s on 4 vCPUs (Intel Xeon).", "r²SCAN relaxation (9 atoms, 196 k-points, 2 steps): 10 s on 16 vCPUs (Intel Xeon).", "r²SCANh relaxation (9 atoms, 25 k-points, 6 steps): 26 s on 16 vCPUs (Intel Xeon).", "r²SCAN single point with band energies, 3 runs (9 atoms, 50 k-points): from 6 s (bands at 30 k-points) to 8 s (bands at 64 k-points) on 4 vCPUs (AMD EPYC), summing to 21 s.", "r²SCANh single point with band energies (9 atoms, 50 k-points, bands at 5 k-points): 14 s on 16 vCPUs (AMD EPYC).", "Together these used 17 vCPU-minutes."]}}